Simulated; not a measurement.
{"formula": "C4H12B10O4", "space_group": "P-1", "property": "Bader charges", "method": {"name": "r²SCAN+rVV10, with Bader's analysis of the density", "program": "our DFT code", "known_error": "In our tests on over 100 crystals, our DFT code's and VASP's mean charges of an element differed by 0.01 e in the median, and by about 0.3 e at most, in perchlorates, where our DFT code's match a calculation with all the electrons."}, "notes": ["Sites are numbered by element in the order of the structure's list, and are given only where an element's atoms differ by 0.05 e or more.", "A Bader charge is not an oxidation state: in a salt it's usually smaller, and in an alloy it also counts how the atoms share the space.", "Our own script averages the atoms' charges, and gives any maximum of the density on a bond between two like atoms of a non-metal or metalloid to those atoms.", "The remaining notes are on the crystal's structure and ground state.", "In a crystal of molecules, the gap in r²SCAN+rVV10 was typically 35 to 45% narrower than by G₀W₀ in our tests."], "values": {"mean_charges_e": {"C": -0.03, "H": -0.37, "B": 0.95, "O": -1.23}, "charges_of_unlike_sites_e": {"C1": -1.82, "C2": 1.76, "H1": -0.59, "H2": -0.58, "H3": -0.58, "H4": -0.58, "H5": 0.66, "H6": -0.59}, "mean_basin_volumes_Å3": {"C": 7.4, "H": 9.2, "B": 5.6, "O": 17.3}}, "structure": {"cell": {"a": 6.504, "b": 6.977, "c": 7.07, "alpha": 78, "beta": 74.83, "gamma": 63.1}, "sites": [["C", "2i", 0.1644, 0.3447, 0.345], ["C", "2i", 0.32, 0.1881, 0.1937], ["H", "2i", 0.0158, 0.3509, 0.9074], ["H", "2i", 0.1031, 0.0501, 0.592], ["H", "2i", 0.1962, 0.6756, 0.7004], ["H", "2i", 0.3883, 0.5769, 0.2548], ["H", "2i", 0.3959, 0.8977, 0.9949], ["H", "2i", 0.4638, 0.2065, 0.5622], ["B", "2i", 0.0196, 0.4021, 0.7368], ["B", "2i", 0.0513, 0.2373, 0.5637], ["B", "2i", 0.1279, 0.5983, 0.6111], ["B", "2i", 0.2259, 0.5547, 0.361], ["B", "2i", 0.2704, 0.3319, 0.5462], ["O", "2i", 0.2602, 0.0576, 0.1598], ["O", "2i", 0.4862, 0.7923, 0.8916]], "relaxed_in": "r²SCAN+rVV10", "starting_structure": "a measured one from the Crystallography Open Database"}, "ground_state": {"method": "r²SCAN+rVV10", "program": "our DFT code", "energy_above_hull_meV_per_atom": 363, "magnetic_order": "none"}, "notes_on_the_results": {"notes": ["The basins leave out 3% of the cell, where the density is under 0.001 electrons per bohr³.", "The remaining notes are on the crystal's structure and ground state.", "Its volume ends 5% smaller than in the measured structure from which it began. The calculation leaves out thermal and zero-point expansion."]}, "run_times": {"this_property": ["Our DFT code, r²SCAN+rVV10 single point with Bader charges (30 atoms, 180 k-points): 31 s on 16 vCPUs (AMD EPYC)."]}}